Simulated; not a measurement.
{"formula": "CaPb3", "space_group": "Pm-3m", "property": "electric field gradients and quadrupole couplings", "method": {"name": "r²SCAN", "program": "dft", "known_error": "In our tests on 74 crystals, 83 quadrupole couplings of various elements lay typically 10% from the measured ones, and within 25% four times in five, though small ones can be far off."}, "notes": ["The gradients are for atoms at rest. Vzz is the tensor's principal value of largest size.", "Spin–orbit coupling is left out, which can move the gradients at and beside Pb. In our tests it moved some heavy elements' by next to nothing, and Bi's in Bi₂Se₃ by over half.", "We haven't compared a gradient at Pb with measurement, so the known error doesn't cover it."], "caution": "The crystal's structure or ground state is in some doubt; see the notes after the results.", "structure": {"cell": {"a": 4.914}, "sites": [["Ca", "1a", 0, 0, 0], ["Pb", "3c", 0, 0.5, 0.5]], "relaxed_in": "r²SCAN", "starting_structure": "a measured one from the Crystallography Open Database"}, "values": {"sites": {"Ca": {"Vzz_1e21_V_per_m2": 0.0}, "Pb": {"Vzz_1e21_V_per_m2": 27.0, "asymmetry": 0.0, "Vzz_axis": "along ⟨100⟩"}}}, "ground_state": {"method": "r²SCAN", "program": "dft", "energy_above_hull_meV_per_atom": 0, "magnetic_order": "none"}, "notes_on_the_results": {"notes": ["Among the atoms of Pb, Vzz lies along 3 different directions.", "By Löwdin's projections, Pb's p orbital along the axis of Vzz holds 0.69 electrons, and the two across it 0.89 each on average. These counts move charge from anions to cations, so they compare only between sites with like neighbours, and to about 0.03 electron. In our tests an imbalance of under 0.2 electron followed the gradient poorly.", "The remaining notes are on the crystal's structure and ground state.", "Learned potentials relaxed some other structures of this formula and put them higher, and DFT didn't calculate them, so one may still be lower."]}, "run_times": {"this_property": ["r²SCAN single point with electric field gradients, 2 runs (4 atoms): 8 s (3,456 k-points) and 14 s (8,788 k-points) on 4 vCPUs (AMD EPYC).", "r²SCAN single point (4 atoms, 2,048 k-points): 8 s on 4 vCPUs (AMD EPYC).", "Together these used 2.0 vCPU-minutes."]}}